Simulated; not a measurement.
{"formula": "Mg2C3", "space_group": "C2/m", "property": "point defect", "of": {"defect": "P on C's site", "site": ["C", "4i", 0.1957, 0, 0.2386]}, "method": {"name": "r²SCAN supercell at one k-point, searched from several starting structures in PBEsol, corrected for its size, and set against HSE06's band edges", "program": "VASP 6.6.1, with our DFT code for the band edges and the permittivity, and pydefect 0.10.1 for the correction", "known_error": "Twenty donors' levels were 0.15 eV from measured ones on average, but the seven deeper than 0.1 eV were 0.4 off and the worst 1.4; formation energies were 0.5 eV off for Schottky and Frenkel pairs, nearly all in halides, and a like calculation of neutral oxygen vacancies was 0.8 eV off."}, "notes": ["Charges from +1 to −1 were calculated, in a supercell of 80 atoms whose images lie 9.6 Å apart. There, at one mean-value k-point, away from Γ, VASP relaxed nine defect structures with PBEsol, and then, with r²SCAN, the best at each charge that the defect held. A relaxation stops, often at its first step in the second functional, once it is predicted to gain under 4 meV more in the first or 8 meV in the second, and that gain is counted. One that runs out of steps may have up to 50 meV left. The size correction (after Kumagai and Oba) uses a static permittivity of 13 to 20 by axis. Of two sites it is on the one that is lowest at a charge of +1, by 1.51 eV in PBEsol. Its other charges were started only there, and on another site its levels may differ.", "Only the nearest neighbours are listed, so longer bonds may be left out.", "The remaining notes are on the crystal's structure and ground state.", "The gap in r²SCAN is typically 20 to 30% too narrow, by our tests."], "caution": "Some of these results are doubtful; see the notes after them.", "structure": {"cell": {"a": 4.773, "b": 4.678, "c": 5.012, "beta": 104.31}, "sites": [["Mg", "4i", 0.3083, 0, 0.6984], ["C", "2a", 0, 0, 0], ["C", "4i", 0.1957, 0, 0.2386]], "relaxed_in": "r²SCAN", "starting_structure": "a calculated one from the Materials Cloud three-dimensional crystals database, as copied in the data set Massive Atomic Diversity"}, "values": {"host_band_gap_eV": 2.3, "stable_charges": [1, -1], "further_charges_may_be_stable": true, "transition_levels": [{"charges": "+1/-1", "above_valence_band_eV": 1.29, "below_conduction_band_eV": 1.01}], "formation_energy_with_fermi_level_at_valence_band_top_eV": {"+1": 1.71, "0": 3.09, "-1": 4.29}, "formation_energy_with_fermi_level_in_mid_gap_eV": 2.86, "growth_for_these_energies": {"favours_the_defect": "most", "chemical_potentials_from_elements_at_0_K_eV": {"P": -2.06, "C": 0.0}, "in_equilibrium_with": ["the phases into which the crystal would decompose, in its place", "elemental C", "solid Mg₃P₂ from the Materials Project"]}, "capture_of_a_carrier": {"charge_before": -1, "captures": "hole", "zero_phonon_line_eV": 1.2, "relaxation_energy_eV": 0.66, "mean_phonon_energy_meV": 66, "huang_rhys_factor": 10.0, "classical_barrier_to_nonradiative_capture_eV": 0.11, "emission_peak_if_radiative_eV": 0.55, "emission_width_at_300_K_eV": 0.53}}, "ground_state": {"method": "r²SCAN", "program": "our DFT code", "energy_above_hull_meV_per_atom": 112, "magnetic_order": "none"}, "notes_on_the_results": {"notes": ["Aligned by the mean electrostatic potential, HSE06's valence-band top lies 0.40 eV below r²SCAN's, and its conduction-band bottom 0.03 eV above r²SCAN's, whose gap is 1.87 eV with the supercell's settings. Unless it is said below, a deep level stays put while those edges move, so its depth changes by that edge's shift.", "The level (+1/−1) takes more than one electron at once, but there the charge 0 lies 0.09 eV higher, so near that a negative U isn't shown.", "At a charge of +1, it has 1 C at 1.69 Å, where C had 1 C at 1.32 Å. At a charge of −1, it has 1 C at 2.04 Å, where C had 1 C at 1.32 Å, and one C atom has moved 0.9 Å away from the defect's site.", "These energies put the crystal 112 meV per atom above its competing phases of other formulas, so it is taken as level with them, which narrows the chemical potentials' range or fixes them.", "At a charge of −1 the defect can capture a hole from the valence-band top, which frees 1.20 eV. The atoms then move, by 1.4 amu^½ Å in mass-weighted distance, and give 0.66 eV to phonons, so the emission peaks at 0.55 eV. Of that relaxation, 0.19 eV is the correction for the cell's size, mostly for the ions' polarisation beyond it. The motion and its forces are only those within the cell. By the forces that set off that motion, the phonons' mean energy is 66 meV, and so the Huang–Rhys factor is 10.0. That makes the band 0.49 eV wide at half its height in the cold, and 0.53 eV at 300 K. The two states' parabolas cross 0.11 eV up, which is the classical barrier to capture without light. Any error in HSE06's gap passes into these energies. This capture is at the level (0/−1), 1.20 eV above the valence-band top and 1.10 eV below the conduction-band bottom. That isn't among the levels above, since the state at a charge of 0 misses being stable by 0.09 eV where it comes nearest. In that state, with one unpaired electron and 71% of the atoms' spin on two C and one P, it has 1 C at 1.81 Å, where C had 1 C at 1.32 Å. Stiff modes rule the phonons' mean energy, so the Huang–Rhys factor is a lower bound. In our tests in GaN, this method's emission peaks were 0.15 to 0.9 eV too low.", "No growth is in equilibrium with so unstable a crystal. Its own atoms' chemical potentials are on average 0.11 eV higher than those that are used, and one element's may be several times that, which would shift the formation energies, but not the levels.", "The remaining notes are on the crystal's structure and ground state.", "Another structure of this formula, one from the Materials Project in space group Pnnm, lies 53 meV per atom below the crystal."]}, "run_times": {"this_property": ["Our DFT code, r²SCAN single point (5 atoms, 192 k-points): 5 s on 4 vCPUs (AMD EPYC).", "Our DFT code, HSE06 single point with band energies (5 atoms, 192 k-points, bands at 5 k-points): 20 s on 16 vCPUs (AMD EPYC).", "Our DFT code, r²SCAN single point with band energies (5 atoms, 405 k-points, bands at 4 k-points): 7 s on 4 vCPUs (AMD EPYC).", "Our DFT code, r²SCAN DFPT Γ-point phonons, permittivity and Born charges with their ground state (5 atoms, 288 k-points, further k-points of its own for the field's response): 14 s on 16 vCPUs (AMD EPYC).", "pydefect, finite-size charge corrections, 10 runs: 2 to 3 s each on 4 vCPUs (AMD EPYC), summing to 29 s.", "Its runs, timed or not, include those on the perfect crystal, and any on an element, but not those behind its hull of competing phases."]}}